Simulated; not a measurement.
{"property": "core-level binding energies and their shifts (XPS)", "molecule": "Al(NEt2)3", "molecule_name": "tris(diethylamido)aluminium", "structure_from": "One conformer of a single free molecule, which r²SCAN+rVV10 in our DFT code relaxed from the learned potential OrbMol's. Some such vapours are largely dimers, and some of these compounds may never have been made.", "series": ["Core levels of compounds of Al, as free molecules, changing the ligands"], "definition": "A binding energy is the energy that takes one electron out of that atom's core shell, with the other electrons relaxed and the nuclei held, as in the main line of an X-ray photoelectron spectrum (XPS). It counts from the vacuum level. A shift is this line less the other, so that a positive one is a higher binding energy. Its initial-state part is the change in the depth of the shell's Kohn–Sham level without a hole, and its final-state part is the rest, which is negative where the hole is better screened. Satellites, multiplets and vibrations are left out.", "method": "Plane-wave PAW DFT in VASP 6.6.1, in r²SCAN, HSE06, RPBE and PBEsol, all on that one structure, with a cutoff of 450 eV, real-space projectors, Gaussian smearing of 0.05 eV and a cube 20 Å wide, with the Coulomb kernel cut off. The PAW files are Al_GW, C, N_GW and H. Each energy is the difference of two self-consistent total energies, with and without the hole (ΔSCF). The hole is spherical and has no spin, and the rest of the core is frozen. The runs have no spin. The electron leaves the molecule. With a hole the bands' fillings are held, with few or no empty bands, so VASP's warnings of too few bands and of their order are expected. The energy is minimised until a step gains under 3 meV, or for at most 40 steps (twice, if those still gain over 30), in PBEsol from the ground state's orbitals, and then in each other functional from the last one's. That aims at the state which grows out of the ground state, though where the hole pulls an empty level down, electrons can drift into it. Charges are Bader's, from critic2, and count the hole's own. They're only a rough guide to a shift, since a hole makes its atom's basin swell, and the border between two atoms of one element moves easily.", "scale": "The calculation gives only differences, so each functional is made to match one measured line of each element, which no shift depends on: Al 2p3/2 at 72.7 eV from the Fermi level in aluminium (as given by Preobrajenski et al., 2021), with HSE06 made to match r²SCAN on AlCl3 gas instead; C 1s at 290.84 eV in CH4 gas (as given by Wang and Chong, 2025); N 1s at 405.52 eV in NH3 gas (as given by Jana and Herbert, 2023). ", "known_errors": "Our lab check was on free molecules. r²SCAN missed 90 measured shifts between two gases or two atoms of one by 0.14 eV on average, or 7% of their mean size (HSE06 by 0.16 eV, RPBE by 0.21 eV and PBEsol by 0.17 eV), and by 0.8 at most, and had the right sign in 86 of the 86 of 0.2 eV or more. That met our own marks. It didn't cover all of this molecule's elements. The scale of Al is set in a metallic crystal, and carries over to other materials less well. On such scales r²SCAN's binding energies of gases were off from measurements by -0.1 to +0.1 eV for Sn, -1.2 to -0.3 eV for Ti, -1.1 to -0.3 eV for Cr, +0.3 to +0.4 eV for Fe and +0.2 to +0.9 eV for Co (at most 0.3%), and no other element was tested. A distance between such a line and another element's has that error too, and shifts between like compounds should be surer. On the molecules by which we chose the PAW files, r²SCAN's shifts differed on average from those of all-electron PySCF, whose whole core relaxes, by 0.15 eV for Al (6%; 6 molecules; 0.09 eV in the final-state part alone), 0.05 eV for C (1%; 10 molecules; 0.03 eV in the final-state part alone) and 0.04 eV for N (1%; 8 molecules; 0.02 eV in the final-state part alone). A line also depends on its structure: bonds 0.02 Å shorter moved one molecule's Hf 4f by 0.22 eV.", "lines": [{"line": "Al 2p3/2", "atom": "Al1", "which_is": "Al bonded to 3 N", "atoms_like_it_with_itself": 1, "bond_lengths_ang": {"N": [1.78, 1.79, 1.79]}, "binding_energy_eV": {"r²SCAN": 78.49, "HSE06": 78.51, "RPBE": 78.4, "PBEsol": 78.38}, "shifts": [{"from": "free AlCl3's Al bonded to 3 Cl", "eV": {"r²SCAN": -4.15, "HSE06": -4.13, "RPBE": -3.99, "PBEsol": -4.03}, "initial-state_part_in_r²SCAN_eV": -3.67, "final-state_part_in_r²SCAN_eV": -0.48}], "in_r²SCAN": {"bader_charge_without_and_with_the_hole_e": [2.35, 2.56]}}, {"line": "C 1s", "atom": "C2", "which_is": "C bonded to 3 H and C", "atoms_like_it_with_itself": 6, "bond_lengths_ang": {"H": [1.09, 1.09, 1.09], "C": [1.53]}, "binding_energy_eV": {"r²SCAN": 290.09, "HSE06": 290.11, "RPBE": 290.04, "PBEsol": 290.12}, "shifts": [{"from": "free CH4's C bonded to 4 H", "eV": {"r²SCAN": -0.75, "HSE06": -0.73, "RPBE": -0.8, "PBEsol": -0.72}, "initial-state_part_in_r²SCAN_eV": 0.09, "final-state_part_in_r²SCAN_eV": -0.84}], "in_r²SCAN": {"bader_charge_without_and_with_the_hole_e": [-0.04, -1.1], "range_of_the_like_atoms'_initial-state_shifts_from_this_one_eV": [0.0, 0.12]}}, {"line": "C 1s", "atom": "C3", "which_is": "C bonded to 2 H, N and C", "atoms_like_it_with_itself": 6, "bond_lengths_ang": {"H": [1.09, 1.1], "N": [1.46], "C": [1.53]}, "binding_energy_eV": {"r²SCAN": 290.84, "HSE06": 290.88, "RPBE": 290.75, "PBEsol": 290.86}, "shifts": [{"from": "free CH4's C bonded to 4 H", "eV": {"r²SCAN": 0.0, "HSE06": 0.04, "RPBE": -0.09, "PBEsol": 0.02}, "initial-state_part_in_r²SCAN_eV": 1.09, "final-state_part_in_r²SCAN_eV": -1.09}], "in_r²SCAN": {"bader_charge_without_and_with_the_hole_e": [0.46, -0.72], "range_of_the_like_atoms'_initial-state_shifts_from_this_one_eV": [-0.07, 0.03]}}, {"line": "N 1s", "atom": "N4", "which_is": "N bonded to 2 C and Al", "atoms_like_it_with_itself": 3, "bond_lengths_ang": {"C": [1.45, 1.46], "Al": [1.79]}, "binding_energy_eV": {"r²SCAN": 403.0, "HSE06": 403.05, "RPBE": 402.94, "PBEsol": 403.18}, "shifts": [{"from": "free NH3's N bonded to 3 H", "eV": {"r²SCAN": -2.52, "HSE06": -2.47, "RPBE": -2.58, "PBEsol": -2.34}, "initial-state_part_in_r²SCAN_eV": -0.43, "final-state_part_in_r²SCAN_eV": -2.09}], "in_r²SCAN": {"bader_charge_without_and_with_the_hole_e": [-1.52, -1.31]}}], "agreement_of_the_functionals": {"shifts_whose_sign_they_agree_on": 3, "shifts_whose_sign_they_disagree_on": 0, "other_shifts_within_0.1_eV_of_zero_in_one_or_more": 1, "their_mean_span": "0.15 eV, or 8% of the shifts' mean size"}, "structure": {"about": "In Å. The atoms with lines are numbered.", "atoms": ["Al1 0.00 0.00 0.00", "C2 -3.00 0.48 2.54", "C3 1.93 2.00 -0.48", "N4 1.65 0.57 -0.38", "C -0.10 -0.90 -3.04", "C -0.60 -1.95 -2.06", "N -0.79 -1.44 -0.72", "C -1.63 -2.29 0.10", "C -1.02 -3.65 0.43", "H -0.79 -0.06 -3.08", "H -0.01 -1.32 -4.04", "H 0.88 -0.52 -2.75", "H 0.09 -2.81 -2.08", "H -1.57 -2.34 -2.42", "H -2.60 -2.45 -0.40", "H -1.85 -1.77 1.04", "H -0.84 -4.24 -0.47", "H -0.07 -3.53 0.95", "H -1.69 -4.23 1.07", "C -2.39 0.94 1.22", "N -0.94 0.94 1.19", "C -0.30 1.77 2.21", "C -0.71 3.24 2.17", "H -2.78 1.18 3.35", "H -2.62 -0.50 2.83", "H -4.09 0.41 2.45", "H -2.79 1.94 0.98", "H -2.74 0.28 0.42", "H -0.51 1.37 3.22", "H 0.78 1.69 2.08", "H -1.76 3.38 2.42", "H -0.54 3.66 1.18", "H -0.12 3.81 2.89", "C 2.18 2.50 -1.90", "C 2.80 -0.25 -0.73", "C 2.68 -1.68 -0.25", "H 3.06 2.02 -2.34", "H 2.35 3.58 -1.90", "H 1.32 2.28 -2.54", "H 1.08 2.54 -0.06", "H 2.80 2.25 0.15", "H 3.70 0.20 -0.29", "H 2.98 -0.26 -1.82", "H 2.55 -1.71 0.84", "H 3.57 -2.25 -0.50", "H 1.82 -2.19 -0.70"]}, "run_times": ["the ground state of a molecule in VASP, in PBEsol and then RPBE and then r²SCAN and then HSE06 (46 atoms): 646 s on 16 vCPUs (AMD EPYC).", "a core hole of a molecule in VASP, in PBEsol and then RPBE and then r²SCAN and then HSE06, 4 runs (46 atoms): 465 to 557 s each on 16 vCPUs (AMD EPYC)."]}